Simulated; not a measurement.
{"formula": "La2BiO5", "space_group": "P2_1/c", "property": "relaxed structure and formation energy", "method": {"name": "r²SCAN", "program": "dft", "known_error": "On oxides and halides in our tests, it missed measured formation enthalpies by 0.07 eV per atom and volumes by 1% on average. Its competing phases and elements may have used any of our builds. Put on one zero, their energies agreed within 0.13 meV per atom in nine of ten, but about one magnetic run in fifty ended in another state."}, "notes": ["A learned potential took the relaxation's first steps, and DFT finished it. No distortion of lower symmetry was looked for, except any that an order of spins or orbitals brings, so the crystal may be unstable against one.", "The values with spin–orbit coupling rest on a further run, with no atom moved. All the others leave it out. In our tests on four compounds of Pb, formation energies lay 0.12 eV per atom below measured enthalpies on average without the coupling, and 0.03 below with it.", "The hull is built from a list of measured and predicted phases of these elements, in the same method. Most of those were relaxed by a learned potential and then loosely by DFT, which in a few left the potential's cell as it was.", "Without spin–orbit coupling, which lowers free atoms of Tl, Pb, Bi and Po, the cohesive energy is too high.", "A label such as La1 counts that element's sites, in the structure's order.", "The formation energy is relative to double hcp La, rhombohedral Bi and O₂ molecules."], "caution": "Some of these results are doubtful; see the notes after them.", "values": {"formation_energy_eV_per_atom": -2.725, "energy_above_hull_meV_per_atom": 82, "cohesive_energy_eV_per_atom": 5.77, "band_gap_eV": 0.0, "states_at_fermi_level_per_eV_per_atom": 0.06, "unenhanced_sommerfeld_coefficient_mJ_per_K2_per_mol_of_atoms": 0.13, "density_g_per_cm3": 7.31, "volume_Å3_per_atom": 16.1, "magnetic_order": "none", "formation_energy_with_spin_orbit_eV_per_atom": -2.671, "band_gap_with_spin_orbit_eV": 0.0, "states_at_fermi_level_with_spin_orbit_per_eV_per_atom": 0.05, "dimensions_of_bonding": 3, "is_polar": false, "nearest_neighbours_Å": {"Bi–O": 2.09, "La–O": 2.35}, "neighbours": {"La1": "7 O at 2.40 to 2.58 Å [1 more O at 3.29 Å]", "La2": "8 O at 2.35 to 3.01 Å [distorted LaO₈ cube]", "Bi": "5 O at 2.09 to 2.27 Å", "O1, O3 and O5": "1 Bi at 2.09 to 2.27 Å and 3 La at 2.45 to 2.71 Å", "O2": "4 La at 2.35 to 2.53 Å", "O4": "2 Bi at 2.14 and 2.24 Å (143° apart) and 2 La at 2.66 and 3.01 Å"}, "shortest_distances_of_other_pairs_Å": {"La–Bi": 3.55, "La–La": 3.69}, "lowest_mixture_of_other_formulas": [{"formula": "La3BiO7", "space_group": "Cmcm", "share_of_atoms": 0.688, "formation_energy_eV_per_atom": -2.929, "structure_is_from": "Alexandria"}, {"formula": "La3Bi5O12", "space_group": "I-43m", "share_of_atoms": 0.25, "formation_energy_eV_per_atom": -2.251, "structure_is_by_analogy": true}, {"formula": "La2O3", "space_group": "P-3m1", "share_of_atoms": 0.062, "formation_energy_eV_per_atom": -3.683, "structure_is_from": "the Materials Project"}], "energy_above_that_mixture_meV_per_atom": 82}, "structure": {"cell": {"a": 9.864, "b": 7.71, "c": 7.077, "beta": 106.83}, "sites": [["La", "4e", 0.0169, 0.1279, 0.24], ["La", "4e", 0.3573, 0.1294, 0.051], ["Bi", "4e", 0.3197, 0.6078, 0.0621], ["O", "4e", 0.0993, 0.626, 0.984], ["O", "4e", 0.1082, 0.1159, 0.9406], ["O", "4e", 0.2825, 0.1, 0.3512], ["O", "4e", 0.3287, 0.6787, 0.3731], ["O", "4e", 0.4472, 0.1052, 0.7547]], "relaxed_in": "r²SCAN", "before_relaxation": {"source": "a calculated one from the Alexandria database", "space_group": "P2_1/c", "cell": {"a": 9.997, "b": 7.755, "c": 7.097, "beta": 106.55}, "sites": [["La", "4e", 0.0194, 0.1275, 0.24], ["La", "4e", 0.3555, 0.1297, 0.0487], ["Bi", "4e", 0.3181, 0.6064, 0.0635], ["O", "4e", 0.0967, 0.6287, 0.9835], ["O", "4e", 0.1085, 0.1141, 0.9382], ["O", "4e", 0.2798, 0.1028, 0.3476], ["O", "4e", 0.3351, 0.6771, 0.3788], ["O", "4e", 0.4455, 0.1066, 0.753]]}}, "notes_on_the_results": {"notes": ["The states at the Fermi level are averaged over about 0.1 eV. Its bands overlap so little that this average may be what gives it most of them, so they and the Sommerfeld coefficient are only rough.", "Through its 7 O, La1 shares edges with 8 La and 1 Bi, and corners with 1 La and 2 Bi. Through its 8 O, La2 shares a face with 1 La, edges with 4 La and 3 Bi, and corners with 3 La and 3 Bi. Through its 5 O, Bi shares edges with 4 La, and corners with 5 La and 2 Bi (Bi–O–Bi 143°).", "Another structure of this formula, one from the Materials Project in space group C2, lies 27 meV per atom above the crystal.", "No lower state came from starting with parallel spins.", "It has no gap, as the valence and conduction bands overlap, by at least 0.03 eV.", "With spin–orbit coupling any gap is at most 0.03 eV.", "Its bands, in r²SCAN, touch or overlap only slightly, and that functional can close a real gap."]}, "run_times": {"relaxation_and_ground_state": ["The learned potential PET-MAD, first guess at the structure, which DFT may not use (32 atoms): 22 s on 4 vCPUs (AMD EPYC).", "r²SCAN single point, 6 runs (32 atoms): from 9 s (40 k-points, light settings) to 33 s (200 k-points) on 16 vCPUs (AMD EPYC), summing to 1.9 min.", "r²SCAN relaxation (32 atoms, 72 k-points, 7 steps): 44 s on 16 vCPUs (AMD EPYC).", "r²SCAN single point with band energies, 3 runs (32 atoms, 90 k-points): from 26 s (bands at 22 k-points) to 60 s (bands at 151 k-points) on 16 vCPUs (AMD EPYC), summing to 1.9 min.", "r²SCAN single point with density of states (32 atoms, 40 k-points, 320-point k-mesh for the density of states): 47 s on 16 vCPUs (AMD EPYC).", "r²SCAN+SOC single point with density of states (32 atoms, 40 k-points, 320-point k-mesh for the density of states): 21 min on 16 vCPUs (AMD EPYC).", "r²SCAN+SOC single point with band energies (32 atoms, 40 k-points, bands at 14 k-points): 51 s on 16 vCPUs (AMD EPYC).", "Together these used 7.3 vCPU-hours."]}}